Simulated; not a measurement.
{"formula": "Pt5InP", "space_group": "P4/mmm", "property": "surface energy and work function", "of": {"face": "(0 0 1)", "termination": "half a plane of P, with 2 Pt at 1.42 Å beneath it as cut"}, "method": {"name": "r²SCAN on a slab", "program": "dft", "known_error": "In our r²SCAN tests, work functions were 0.2 eV too low on average and up to 0.7 (37 faces of 16 crystals), and five elements' mean surface energies within 21% of measurement; compounds' are untested."}, "notes": ["The surface stress is rough: in our test on one face of a metal, it went from 0.8 to 1.9 N/m with the mesh and the thickness.", "The cut leaves half of one plane on each side, and a face that ends in a whole plane can have very different values.", "The cut breaks 25.5 Pt–P (2.44 Å) and 12.7 Pt–Pt (2.84 Å) bonds per nm², for the two new faces together.", "The slab is bare and stoichiometric. A learned potential (PET-OMat) chose its cut and starting positions, from which r²SCAN relaxed it. A reconstruction may have been missed, and no other thickness was tried.", "The values leave out spin–orbit coupling."], "structure": {"cell": {"a": 3.963, "c": 7.025}, "sites": [["Pt", "1a", 0, 0, 0], ["Pt", "4i", 0, 0.5, 0.2977], ["In", "1c", 0.5, 0.5, 0], ["P", "1b", 0, 0, 0.5]], "relaxed_in": "r²SCAN", "starting_structure": "a calculated one from the Materials Project", "slab": {"atoms": 28, "thickness_A": 14.1, "surface_cell": {"a": 5.6, "b": 5.6, "gamma": 90.0}}}, "values": {"surface_energy_J_per_m2": 1.4, "work_function_eV": 5.55, "tensile_surface_stress_averaged_over_directions_N_per_m": 1.4, "outer_atoms_move_out_from_slab_middle_A": {"P": -0.41}}, "ground_state": {"method": "r²SCAN", "program": "dft", "energy_above_hull_meV_per_atom": 0, "magnetic_order": "none"}, "run_times": {"this_property": ["The learned potential PET-OMat, first guess at the structure, which DFT may not use (7 atoms): 12 s on 4 vCPUs (AMD EPYC).", "The learned potential PET-OMat, screening and relaxations of candidate slabs, 3 runs (at most 112 atoms): from 38 s (1 face) to 3.1 min (13 faces) on 16 vCPUs (AMD EPYC), summing to 4.5 min.", "r²SCAN relaxation in a fixed cell, 5 runs (cell with vacuum): from 19 s (28 atoms, 49 k-points, 4 steps) to 3.0 min (56 atoms, 30 k-points, 6 steps) on 16 vCPUs (AMD EPYC), summing to 7.3 min.", "r²SCAN single point, 8 runs: from 14 s (14 atoms, 10×10×10 k-mesh) to 2.5 min (56 atoms, 56 k-points, cell with vacuum) on 16 vCPUs (AMD EPYC), summing to 7.4 min.", "r²SCAN single point, 2 runs (7 atoms): 41 s (1,904 k-points) and 63 s (1,862 k-points) on 4 vCPUs (AMD EPYC).", "Together these used 5.2 vCPU-hours.", "These runs were for 5 cuts of its faces together."]}}